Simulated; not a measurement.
{"case": "P in place of Si at the interface of TiN(111) on Si(111)", "method": "The results below are calculated by density functional theory, and not measured. Each follows the name of its functional. The learned potential PET-MAD relaxed 178 starting structures. From its lowest and displacements of the best, r²SCAN in our DFT code (PAW, 500 eV, Gaussian smearing of 0.1 eV) relaxed 21 to 0.02 eV/Å on a shifted 3×3 k-mesh, and gave the listed sites' values on 6×6. The slab has a dipole correction. Its two ends are held, at the distance that PET-MAD's relaxation or else the clean cell gave, unless r²SCAN's stress across it was over 0.3 GPa and so reset that. HSE06, also in our DFT code, ran on the whole cell at r²SCAN's structures. Its value is its difference from r²SCAN on 4×4, added to r²SCAN's. Taking that on 3×3 instead moves the energies and shifts that are given by up to 0.01 eV. For 4 of HSE06's sites our DFT code warned that a state with a gap or unpaired electrons might lie lower, which wasn't pursued. Band edges are the bulk crystal's in the same functional, placed in the cell by the potential at its atoms. For the lower density, only each region's lowest site, and any undistorted rival of a distorted one, were relaxed again by r²SCAN in a wider cell, with spin where they had it and values on 3×3. The meshes leave a change of under about 0.03 eV between the densities unresolved. A site has spin only where a moment is given. Nothing has spin–orbit coupling.", "check_against_measurements": "This method failed its check against measurements: r²SCAN missed 14 segregation and partition energies at silicides and germanides by 0.46 eV (root mean square), against 0.28 eV for guessing zero, though nearly all of those rest on one study each and about half weren't at equilibrium. Its shifts at the lowest site missed 22 measured changes in the effective barrier, mostly at unknown densities of dopant, by 0.26 eV, against 0.29 eV for guessing no change, and had the right sign for only 11 of the 15 that were 0.1 eV or more. No measurement tested the segregation energy from the semiconductor's interior, which site is lowest, the barriers themselves, or any value in HSE06 or at the lower density.", "numerical_checks": "In 24 cases at contacts, r²SCAN single points in VASP came within 0.08 eV of our DFT code's for one segregation energy each and any shift, and a finer k-mesh moved those by up to 0.04 eV. A longer search found no lower site for that energy but for a form of Se in Si that only a dense sheet can take. A slab thinner by a fifth moved four dopants' energies at one contact by up to 0.07 eV from the semiconductor's interior and 0.13 eV from the metal's.", "limits": "This is one ordered interface at 0 K, with one dopant atom in each cell. It has no steps, dislocations, vacancies, clusters or second phases, which can dominate a real sample, and nothing tests whether so much of the dopant would dissolve.", "interface": "Calculated figures here are r²SCAN's, unless another method is named. TiN (rock salt, space group Fm-3m, with a = 4.23 Å before straining) is laid with its (111) face on Si(111), and its [−1 1 0] direction along the semiconductor's [2 1 −3]. The semiconductor has r²SCAN's own lattice, and the contact is strained to fit it, by −2.8% both along that direction and across it. That leaves it under a mean compression of 12.0 GPa, which a relaxed film lacks. That stress raises a dopant's energy inside the contact by about 0.38 eV for each 5 Å³ that it adds, and does the opposite for one that shrinks the crystal. This orientation was picked because it fits a small cell, and needn't be the one in which a real film grows. The Si ends in a plane of 4 Si. The next plane has 7 Ti, and the one over it 7 N. The bonds from the semiconductor to the contact, up to 1.2 times the sum of the covalent radii, are 19 Si–Ti of 2.48 to 3.10 Å. The slab has 29 Å of the semiconductor under 16 Å of the contact. The contact's far face is held on the strained crystal's sites, and is bare. Hydrogen closes every bond of the semiconductor's far face. The learned potential PET-MAD searched over where the contact begins and how the two lie, and r²SCAN relaxed 2 of its lowest structures. The lowest of those was taken, with chemical potentials in the middle of their range. Short anneals with that potential then found no lower arrangement of the same atoms, and in r²SCAN another is only 0.12 eV higher. The search may have missed a lower structure, and kept only abrupt ones, so any mixing or further reaction of the two crystals is left out. The structure wasn't compared with a measured one.", "definitions": "The segregation energy is that of the cell with P on the lowest site found at the interface, less that with it on the lowest found in one side's interior, both in place of Si. It is negative where the dopant prefers the interface, which reaches from about 4.6 Å under the boundary to 4.1 Å over it. The boundary is the height at which Si, below, meets TiN. The energies in sites count from that lowest site at the interface. Every cell is neutral and has one dopant, so in an interior too the dopants form a sheet. Its carriers can pass to the other side, 1 to 2 nm away, so that reference isn't a bulk crystal's at a set Fermi level. The shift is the doped cell's barrier for electrons less the clean cell's, from the electrostatic potential at the deep atoms of each side, so that it includes any band bending in the first 1 to 2 nm. The barrier for holes changes by as much the other way. A barrier lies between the Fermi level and a band edge of bulk Si, and is negative where the Fermi level is in that band. P was also tried as an interstitial, with DFT only where the potential put that near the lowest. Sites that replace different atoms are compared at the chemical potentials that the crystals Si and TiN set. It wasn't tried in place of Ti or N, where it may lie lower.", "warnings": ["Some of these results are doubtful; see the notes after them."], "dopant_density_in_1e14_per_cm2": 1.95, "segregation_energy_eV": {"from the interior of Si": {"r2SCAN": -0.94, "HSE06": -1.03}}, "electron_barrier_shift_eV": {"r2SCAN": -0.05, "HSE06": -0.07}, "lowest_site_at_the_interface": {"relaxed_in": "r2SCAN", "place": "the first atomic layer of Si", "sort": "in place of Si", "height_over_the_boundary_A": -1.1, "neighbours": "3 Si at 2.27 Å and 3 Ti at 2.64 to 2.65 Å", "replaces_atom": 72}, "barriers_eV": {"r2SCAN": {"clean": {"for electrons": 0.13, "for holes": 0.65}, "doped": {"for electrons": 0.08, "for holes": 0.7}}, "HSE06": {"clean": {"for electrons": 0.26, "for holes": 0.89}, "doped": {"for electrons": 0.19, "for holes": 0.96}}}, "at_a_lower_density_in_r2SCAN": {"dopant_density_in_1e14_per_cm2": 0.65, "segregation_energy_eV": {"from the interior of Si": -0.89}, "electron_barrier_shift_eV": -0.02, "neighbours_at_the_interface": "3 Si at 2.27 Å and 3 Ti at 2.65 Å"}, "sites": [{"relaxed_in": "r2SCAN", "place": "the interior of Si", "sort": "in place of Si", "height_over_the_boundary_A": -14.1, "neighbours": "4 Si at 2.33 to 2.37 Å", "replaces_atom": 45, "counts_as_the_interface": false, "energy_eV": {"r2SCAN": 0.94, "HSE06": 1.03}, "raises_the_upper_ends_levels_against_the_lowers_by_eV": {"r2SCAN": 0.2}}, {"relaxed_in": "r2SCAN", "place": "the sixth atomic layer of Si", "sort": "in place of Si", "height_over_the_boundary_A": -7.9, "neighbours": "4 Si at 2.30 to 2.35 Å", "replaces_atom": 49, "counts_as_the_interface": false, "energy_eV": {"r2SCAN": 0.71}, "raises_the_upper_ends_levels_against_the_lowers_by_eV": {"r2SCAN": 0.16}}, {"relaxed_in": "r2SCAN", "place": "the third atomic layer of Si", "sort": "in place of Si", "height_over_the_boundary_A": -3.9, "neighbours": "3 Si at 2.33 Å", "replaces_atom": 70, "largest_move_of_another_atom_A": 0.8, "counts_as_the_interface": true, "energy_eV": {"r2SCAN": 0.15, "HSE06": 0.09}, "electron_barrier_shift_eV": {"r2SCAN": 0.3, "HSE06": 0.33}}, {"relaxed_in": "r2SCAN", "place": "the second atomic layer of Si", "sort": "in place of Si", "height_over_the_boundary_A": -2.1, "neighbours": "4 Si at 2.20 to 2.22 Å and 1 Ti at 3.11 Å", "replaces_atom": 75, "counts_as_the_interface": true, "energy_eV": {"r2SCAN": 0.24}, "electron_barrier_shift_eV": {"r2SCAN": -0.09}}, {"relaxed_in": "r2SCAN", "place": "the first atomic layer of Si", "sort": "in place of Si", "height_over_the_boundary_A": -1.1, "neighbours": "3 Si at 2.27 Å and 3 Ti at 2.64 to 2.65 Å", "replaces_atom": 72, "counts_as_the_interface": true, "energy_eV": {"r2SCAN": 0.0, "HSE06": 0.0}, "electron_barrier_shift_eV": {"r2SCAN": -0.05, "HSE06": -0.07}}, {"relaxed_in": "r2SCAN", "place": "the first atomic layer of Si", "sort": "in place of Si", "height_over_the_boundary_A": -0.9, "neighbours": "3 Si at 2.22 to 2.56 Å and 3 Ti at 2.43 to 2.68 Å", "replaces_atom": 84, "counts_as_the_interface": true, "energy_eV": {"r2SCAN": 0.13, "HSE06": 0.15}, "electron_barrier_shift_eV": {"r2SCAN": -0.01, "HSE06": -0.02}}], "change_in_an_electrons_potential_energy": {"about": "In r²SCAN, with the dopant on that lowest site: the median over the other atoms in slices of 4 Å, against the deep atoms of Si.", "height_over_the_boundary_A": [-29, -26, -22, -18, -14, -11, -6, -2, 2, 6, 10, 13, 17], "eV": [0.0, 0.0, 0.0, 0.0, 0.0, 0.0, -0.01, 0.0, 0.04, 0.05, 0.05, 0.05, 0.05]}, "structures": {"about": "Cartesian positions in Å, both relaxed in r²SCAN. The doped one has the lowest site at the interface, and began from PET-MAD's relaxed structure. Atoms count from 1.", "cell": [[7.6993, 0.0, 0.0], [-3.8496, 6.6678, 0.0], [0.0, 0.0, 61.5671]], "boundary_z": 37.8, "held_atoms": [1, 2, 8, 9, 15, 16, 22, 23, 29, 30, 31, 32, 139, 140, 146, 147, 153, 154, 160, 161, 167, 168, 174, 175, 181, 182], "clean": ["Si -1.911 3.330 7.996", "Si 0.014 4.441 8.755", "Si 0.014 4.441 11.110", "Si 1.939 5.553 11.898", "Si 1.939 5.553 14.255", "Si -3.836 6.665 15.040", "Si -3.835 6.665 17.398", "Si -3.836 6.663 7.995", "Si 1.939 1.107 8.754", "Si 1.939 1.107 11.108", "Si 3.863 2.219 11.896", "Si 3.863 2.219 14.253", "Si -1.911 3.331 15.036", "Si -1.911 3.331 17.392", "Si 1.939 3.330 7.995", "Si 3.864 4.441 8.755", "Si 3.864 4.441 11.110", "Si -1.911 5.553 11.896", "Si -1.911 5.554 14.253", "Si 0.013 6.665 15.040", "Si 0.014 6.666 17.398", "Si 0.014 6.663 7.995", "Si 5.788 1.107 8.755", "Si 5.789 1.107 11.110", "Si 0.014 2.219 11.896", "Si 0.015 2.219 14.253", "Si 1.938 3.331 15.040", "Si 1.939 3.331 17.398", "H -1.911 3.330 6.501", "H -3.837 6.663 6.500", "H 1.939 3.331 6.500", "H 0.015 6.663 6.500", "Si 1.938 1.109 18.187", "Si 1.938 1.109 20.546", "Si 3.864 2.221 21.331", "Si 3.865 2.220 23.691", "Si -1.912 3.333 24.484", "Si -1.912 3.333 26.846", "Si 0.015 4.439 27.637", "Si 0.018 4.433 30.005", "Si 1.936 5.556 30.793", "Si 0.012 4.442 18.182", "Si 0.011 4.442 20.539", "Si 1.938 5.555 21.312", "Si 1.939 5.555 23.663", "Si -3.846 6.663 24.465", "Si 3.848 6.663 26.821", "Si 1.938 1.111 27.540", "Si 1.938 1.110 29.868", "Si 3.809 2.211 30.743", "Si 5.788 1.111 18.182", "Si 5.789 1.112 20.539", "Si 0.013 2.222 21.331", "Si 0.013 2.223 23.691", "Si 1.939 3.342 24.465", "Si 1.942 3.348 26.821", "Si 3.865 4.449 27.636", "Si 3.868 4.456 30.005", "Si -1.897 5.608 30.743", "Si 3.865 4.442 18.182", "Si 3.866 4.441 20.538", "Si -1.912 5.554 21.331", "Si -1.913 5.553 23.691", "Si 0.021 6.660 24.465", "Si 0.024 6.655 26.821", "Si 5.781 1.110 27.636", "Si 5.774 1.110 30.004", "Si 0.049 2.180 30.742", "Si 1.937 5.555 33.165", "Si 3.858 6.610 34.021", "Si 3.922 6.461 36.449", "Si 1.936 1.115 36.683", "Si 3.773 2.203 33.105", "Si -1.910 3.332 33.421", "Si -1.905 3.336 35.663", "Si -0.394 4.580 36.804", "Si -1.881 5.643 33.105", "Si 3.912 0.023 34.022", "Si 4.013 0.159 36.452", "Si 6.113 1.404 36.805", "Si 0.076 2.149 33.105", "Si 1.893 3.363 34.018", "Si 1.743 3.393 36.445", "Si 3.962 4.020 36.806", "Ti 3.605 5.262 38.921", "N 2.519 3.963 40.047", "Ti -3.011 6.507 41.249", "N 3.597 5.233 42.515", "Ti 1.944 1.108 43.772", "Ti -1.311 6.214 38.778", "N -2.448 4.926 40.009", "Ti 3.592 0.783 41.248", "N -1.355 6.189 42.514", "Ti 4.693 2.064 43.785", "Ti 0.290 1.373 38.782", "N 6.882 0.182 40.045", "Ti 1.399 2.698 41.246", "N 0.291 1.425 42.514", "Ti 2.498 3.967 43.786", "Ti -1.909 3.331 38.760", "N 4.681 2.066 40.009", "Ti -0.823 4.609 41.248", "N -1.908 3.332 42.514", "Ti 0.297 5.865 43.787", "Ti 5.212 0.473 38.919", "N 0.276 5.850 40.044", "Ti 6.361 1.752 41.253", "N 5.241 0.480 42.514", "Ti -0.258 3.012 43.783", "Ti 2.996 2.408 38.779", "N 1.943 1.107 40.035", "Ti 4.143 3.628 41.252", "N 3.041 2.379 42.513", "Ti -2.451 4.917 43.781", "Ti 0.857 4.257 38.918", "N -0.256 3.001 40.008", "Ti 1.945 5.551 41.268", "N 0.836 4.280 42.513", "Ti 6.890 0.153 43.786", "N -3.008 6.507 45.005", "Ti 3.041 2.379 46.240", "N 3.590 0.790 45.004", "Ti -1.909 3.332 46.237", "N 1.393 2.694 45.005", "Ti 3.591 5.236 46.234", "N -0.808 4.598 45.009", "Ti 5.241 0.476 46.236", "N 6.342 1.742 45.008", "Ti 0.841 4.287 46.236", "N 4.143 3.649 45.008", "Ti -1.358 6.190 46.237", "N 1.942 5.553 45.011", "Ti 0.294 1.428 46.236", "N 1.941 1.106 47.491", "Ti 4.136 3.645 48.747", "N 3.040 2.377 49.983", "Ti -2.461 4.918 51.227", "N 4.139 3.647 52.426", "Ti -1.360 6.188 53.822", "N -2.460 4.918 55.067", "N 4.692 2.060 47.491", "Ti -0.814 4.600 48.747", "N -1.909 3.329 49.983", "Ti 0.290 5.870 51.227", "N -0.810 4.600 52.426", "Ti 5.239 0.473 53.822", "N 0.289 5.871 55.067", "N 2.490 3.965 47.490", "Ti -3.014 6.505 48.748", "N 3.591 5.235 49.983", "Ti 1.939 1.107 51.224", "N -3.009 6.504 52.427", "Ti 3.039 2.378 53.822", "N 1.939 1.108 55.067", "N 0.291 5.869 47.490", "Ti 6.335 1.739 48.748", "N 5.238 0.473 49.984", "Ti -0.258 3.011 51.227", "N 6.339 1.743 52.427", "Ti 0.839 4.283 53.822", "N -0.261 3.013 55.067", "N -0.259 3.012 47.489", "Ti 1.936 5.551 48.750", "N 0.839 4.281 49.984", "Ti 6.890 0.154 51.225", "N 1.940 5.552 52.426", "Ti 0.289 1.425 53.822", "N 6.889 0.155 55.067", "N -2.460 4.917 47.491", "Ti 3.586 0.788 48.744", "N -1.360 6.186 49.983", "Ti 4.690 2.057 51.226", "N 3.590 0.790 52.428", "Ti -1.910 3.331 53.822", "N 4.689 2.060 55.067", "N 6.892 0.153 47.489", "Ti 1.386 2.692 48.747", "N 0.289 1.426 49.983", "Ti 2.491 3.966 51.227", "N 1.390 2.695 52.426", "Ti 3.589 5.236 53.822", "N 2.489 3.965 55.067"], "doped": ["Si -1.911 3.330 8.036", "Si 0.014 4.441 8.796", "Si 0.016 4.440 11.152", "Si 1.940 5.552 11.940", "Si 1.941 5.551 14.298", "Si -3.833 6.663 15.084", "Si -3.832 6.662 17.442", "Si -3.836 6.663 8.035", "Si 1.939 1.107 8.794", "Si 1.940 1.106 11.149", "Si 3.864 2.218 11.938", "Si 3.865 2.217 14.295", "Si -1.909 3.329 15.079", "Si -1.908 3.328 17.435", "Si 1.939 3.330 8.036", "Si 3.864 4.441 8.796", "Si 3.865 4.440 11.151", "Si -1.909 5.552 11.938", "Si -1.909 5.552 14.295", "Si 0.015 6.663 15.084", "Si 0.016 6.663 17.443", "Si 0.014 6.663 8.036", "Si 5.788 1.107 8.796", "Si 5.790 1.106 11.151", "Si 0.016 2.217 11.938", "Si 0.017 2.217 14.295", "Si 1.941 3.328 15.084", "Si 1.941 3.328 17.443", "H -1.911 3.330 6.541", "H -3.837 6.663 6.541", "H 1.939 3.331 6.541", "H 0.015 6.663 6.541", "Si 1.941 1.106 18.233", "Si 1.942 1.105 20.593", "Si 3.868 2.217 21.378", "Si 3.870 2.216 23.739", "Si -1.908 3.328 24.537", "Si -1.908 3.328 26.903", "Si 0.023 4.435 27.689", "Si 0.026 4.428 30.060", "Si 1.940 5.550 30.869", "Si 0.014 4.439 18.226", "Si 0.014 4.438 20.583", "Si 1.942 5.551 21.356", "Si 1.943 5.550 23.707", "Si -3.843 6.659 24.511", "Si 3.851 6.658 26.867", "Si 1.943 1.106 27.579", "Si 1.943 1.105 29.905", "Si 3.810 2.205 30.787", "Si 5.791 1.108 18.226", "Si 5.792 1.109 20.583", "Si 0.015 2.218 21.378", "Si 0.016 2.219 23.739", "Si 1.944 3.339 24.511", "Si 1.947 3.344 26.867", "Si 3.867 4.447 27.689", "Si 3.869 4.453 30.060", "Si -1.891 5.607 30.786", "Si 3.868 4.438 18.226", "Si 3.869 4.437 20.583", "Si -1.909 5.549 21.378", "Si -1.909 5.548 23.739", "Si 0.025 6.654 24.511", "Si 0.029 6.649 26.867", "Si 5.785 1.102 27.689", "Si 5.778 1.101 30.060", "Si 0.057 2.172 30.786", "Si 1.942 5.548 33.251", "Si 3.875 6.601 34.085", "Si 3.953 6.449 36.520", "P 1.940 1.101 36.723", "Si 3.771 2.204 33.147", "Si -1.904 3.329 33.432", "Si -1.906 3.332 35.666", "Si -0.421 4.587 36.816", "Si -1.870 5.644 33.146", "Si 3.914 0.032 34.082", "Si 4.008 0.181 36.515", "Si 6.139 1.416 36.813", "Si 0.081 2.135 33.146", "Si 1.886 3.348 34.085", "Si 1.717 3.354 36.519", "Si 3.963 3.982 36.820", "Ti 3.613 5.256 38.915", "N 2.519 3.957 40.041", "Ti -3.011 6.508 41.242", "N 3.598 5.230 42.509", "Ti 1.946 1.104 43.768", "Ti -1.310 6.207 38.769", "N -2.444 4.924 40.008", "Ti 3.593 0.777 41.244", "N -1.355 6.186 42.510", "Ti 4.695 2.061 43.779", "Ti 0.290 1.370 38.768", "N 6.887 0.178 40.039", "Ti 1.405 2.695 41.242", "N 0.294 1.422 42.510", "Ti 2.496 3.963 43.783", "Ti -1.907 3.328 38.762", "N 4.680 2.062 40.007", "Ti -0.818 4.604 41.252", "N -1.906 3.328 42.512", "Ti 0.300 5.866 43.783", "Ti 5.215 0.476 38.911", "N 0.275 5.851 40.037", "Ti 6.360 1.746 41.255", "N 5.243 0.477 42.508", "Ti -0.258 3.009 43.777", "Ti 2.998 2.406 38.768", "N 1.944 1.105 40.023", "Ti 4.146 3.630 41.255", "N 3.043 2.375 42.510", "Ti -2.448 4.914 43.776", "Ti 0.854 4.250 38.911", "N -0.253 2.995 40.006", "Ti 1.946 5.549 41.263", "N 0.839 4.278 42.509", "Ti 6.893 0.147 43.782", "N -3.006 6.504 45.003", "Ti 3.044 2.374 46.238", "N 3.591 0.788 45.002", "Ti -1.909 3.328 46.236", "N 1.394 2.692 45.002", "Ti 3.592 5.235 46.232", "N -0.806 4.595 45.006", "Ti 5.241 0.472 46.235", "N 6.343 1.739 45.004", "Ti 0.843 4.285 46.234", "N 4.145 3.647 45.005", "Ti -1.360 6.187 46.234", "N 1.943 5.550 45.008", "Ti 0.295 1.428 46.234", "N 1.942 1.104 47.489", "Ti 4.136 3.645 48.745", "N 3.041 2.376 49.982", "Ti -2.462 4.916 51.227", "N 4.139 3.646 52.426", "Ti -1.360 6.188 53.823", "N -2.460 4.918 55.067", "N 4.693 2.058 47.490", "Ti -0.811 4.597 48.745", "N -1.909 3.327 49.982", "Ti 0.290 5.869 51.226", "N -0.810 4.599 52.426", "Ti 5.239 0.473 53.823", "N 0.289 5.871 55.067", "N 2.491 3.963 47.488", "Ti -3.012 6.502 48.747", "N 3.592 5.233 49.983", "Ti 1.940 1.105 51.225", "N -3.008 6.504 52.427", "Ti 3.039 2.378 53.823", "N 1.939 1.108 55.067", "N 0.292 5.866 47.487", "Ti 6.337 1.736 48.746", "N 5.238 0.472 49.983", "Ti -0.257 3.010 51.226", "N 6.339 1.742 52.426", "Ti 0.839 4.283 53.823", "N -0.261 3.013 55.067", "N -0.258 3.011 47.488", "Ti 1.938 5.549 48.749", "N 0.840 4.279 49.982", "Ti 6.892 0.153 51.223", "N 1.940 5.551 52.426", "Ti 0.289 1.425 53.823", "N 6.889 0.155 55.067", "N -2.459 4.915 47.489", "Ti 3.588 0.786 48.742", "N -1.359 6.185 49.982", "Ti 4.692 2.056 51.226", "N 3.590 0.789 52.427", "Ti -1.910 3.331 53.823", "N 4.689 2.060 55.067", "N 6.893 0.151 47.486", "Ti 1.385 2.690 48.745", "N 0.290 1.424 49.983", "Ti 2.491 3.966 51.227", "N 1.390 2.694 52.426", "Ti 3.589 5.236 53.823", "N 2.489 3.965 55.067"]}, "notes_on_the_results": {"warnings": ["On some of the other sites r²SCAN's Fermi level reaches a band edge, which limits their shifts.", "In r²SCAN a site about halfway to the interior of Si differs from the like site there by −0.22 eV, so that reference depends on its depth or its neighbours."]}, "run_times": ["r²SCAN relaxation in our DFT code, 26 runs (182 to 183 atoms): 225 to 681 s each on 16 vCPUs (AMD EPYC).", "search of the dopant's sites with the learned potential PET-MAD (182 atoms): 664 s on 16 vCPUs (AMD EPYC).", "r²SCAN single point in our DFT code, 21 runs (2 to 182 atoms): 3 to 903 s each on 16 vCPUs (AMD EPYC).", "HSE06 single point in our DFT code, 5 runs (182 atoms): 499 to 808 s each on 60 vCPUs (AMD EPYC, Intel Xeon).", "HSE06 single point in our DFT code, 5 runs (182 atoms): 451 to 587 s each on 32 vCPUs (AMD EPYC).", "r²SCAN relaxation in our DFT code, 3 runs (546 atoms): 868 to 1,359 s each on 32 vCPUs (AMD EPYC).", "r²SCAN single point in our DFT code, 3 runs (546 atoms): 407 to 1,600 s each on 60 vCPUs (Intel Xeon).", "run in our DFT code that needed a larger machine, 2 runs (546 atoms): 1,668 to 1,941 s each on 60 vCPUs (Intel Xeon).", "r²SCAN band edges of a bulk crystal in our DFT code, 2 runs (2 atoms): 5 s each on 16 vCPUs (AMD EPYC).", "HSE06 band edges of a bulk crystal in our DFT code (2 atoms): 7 s on 16 vCPUs (AMD EPYC)."]}